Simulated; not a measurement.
{"formula": "Cr2Pd6Pt", "space_group": "Fmmm", "property": "magnetocrystalline anisotropy and orbital moments", "method": {"name": "r²SCAN with spin–orbit coupling, in the projected form, by second variation, summed by tetrahedra", "program": "dft", "known_error": "On 20 ferromagnetic metals in our tests, given their measured structures and orders, it had the measured easy direction for 16 and the anisotropy constant within a factor of two for 10, but another order can reverse its sign. r²SCAN has no unique form for spins that can tilt. On 60 random magnets with small cells, in the DFT code but with smearing, older PAW data and coarser k-meshes, the spin–orbit part in its multicollinear form, which we trust less, differed from the projected form's by a median of 21%, and had the other sign for 6. In the projected form, second variation came within 10% of self-consistent runs for 56 of the 58 of those that had both."}, "notes": ["With so heavy an element, second variation can be a third off a self-consistent result.", "The anisotropy is for 0 K, and includes the dipolar energy. We haven't tested the orbital moments against measurements.", "An element's sites are numbered as they come in the structure.", "The remaining notes are on the crystal's structure and ground state.", "r²SCAN puts the magnetic metals Cr, Fe and Co too low in energy beside many of their compounds, so one that has been made can seem unstable, most of all where that element is among its competing phases.", "r²SCAN can give a metal moments that are too large, or that the real one lacks, and can choose the wrong order."], "values": {"anisotropy_constant_MJ_per_m3": 1.03, "anisotropy_energy_meV_per_magnetic_atom": 0.43, "easy_axis": "b", "hard_axis": "c", "direction_is_clear_of_the_k_point_error": true, "orbital_moments_μB": {"spins along b": {"Cr": 0.027, "Pd2": 0.006}, "spins along a": {"Cr": 0.044, "Pd2": 0.006}}}, "structure": {"cell": {"a": 3.937, "b": 11.397, "c": 11.818}, "sites": [["Cr", "8i", 0, 0, 0.3366], ["Pd", "8h", 0, 0.3346, 0], ["Pd", "16m", 0, 0.1612, 0.1692], ["Pt", "4a", 0, 0, 0]], "relaxed_in": "r²SCAN", "starting_structure": "a calculated one from the Alexandria database"}, "ground_state": {"method": "r²SCAN", "program": "dft", "energy_above_hull_meV_per_atom": 18, "magnetic_order": "antiferromagnetic"}, "notes_on_the_results": {"notes": ["In the calculated order, spins are opposed in all of the Cr–Cr pairs at 2.84 Å and in all at 3.86 Å. The real crystal's pattern can be another.", "Spin–orbit coupling is added to the collinear state by second variation. In r²SCAN the spin moments within atomic spheres are Cr ±3.16 μB.", "The easiest direction is b. Spins along a cost 0.43 meV per magnetic atom more, and along c, the hardest, 0.60. The barrier between the first two is K = 1.03 MJ/m³, to within about 0.16 from the k-points and how they are summed.", "In meV per magnetic atom, the energy along a less that along b is made of +0.297 from spin–orbit coupling in second variation with smearing, +0.110 from removing the smearing and +0.020 from the dipolar fields between the atoms (without a sample's shape). Half the change in each element's spin–orbit energy is Cr +0.344, Pd −0.267, Pt +0.250. That splits what two elements cause together equally between them, and would add up to the first part if second order were exact.", "Orbital moments are means over a site's atoms, projected on orthogonalised (Löwdin) atomic orbitals, in second variation, and positive where parallel to the atom's spin.", "The dipolar part is summed over the spin density of the run without spin–orbit coupling. It leaves out each atom's field on itself, taking an atom to be all the points that lie nearest to it.", "In its projected form, r²SCAN sees the spin density only along the direction that is being tested, so a tilt of the spins away from that direction has no exchange field.", "The finest k-mesh has 10,125 points. The directions' energies are summed on it by tetrahedra, which have no smearing but converge more slowly with the k-mesh. The density, the spin and orbital moments and the elements' shares have a Gaussian smearing of 0.1 eV. The PAW data and the cutoff, of 627 eV, are the defaults of the DFT code."]}, "run_times": {"this_property": ["r²SCAN single point (9 atoms, 375 k-points, spin-polarised): 67 s on 8 vCPUs (Intel Xeon).", "NumPy and SciPy, dipolar sum over the spin density: 8 s on 8 vCPUs (Intel Xeon).", "r²SCAN single point with force-theorem magnetic anisotropy, continued from the converged state, 2 runs (9 atoms, 375 k-points, spin-polarised): 10 min (3,000-point k-mesh for the non-self-consistent bands) and 46 min (10,125-point k-mesh for the non-self-consistent bands) on 8 vCPUs (Intel Xeon).", "Together these used 7.8 vCPU-hours."]}}